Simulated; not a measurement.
{"formula": "KSrBe2(BO3)2F", "space_group": "P6_3/m", "property": "band gap under pressure", "method": {"name": "r²SCAN, from cells of slightly less and more volume with the shape and atoms relaxed, at 0 K", "program": "dft", "known_error": "In our tests of r²SCAN on nine mostly stiff crystals without moments, the gap's dE/d ln V was on average 1.0 eV from the measured one and its dE/dP 7 meV per GPa, though a soft crystal's error per GPa can be many times that."}, "notes": ["The remaining notes are on the crystal's structure and ground state.", "The gap in r²SCAN is typically 20 to 30% too narrow, by our tests."], "values": {"gap_slope_with_pressure_meV_per_GPa": 44.6, "gap_slope_with_log_volume_eV": -4.42, "least_direct_gap_slope_with_log_volume_eV": -4.14, "hydrostatic_bulk_modulus_GPa": 99.0}, "structure": {"cell": {"a": 4.773, "c": 15.068}, "sites": [["K", "2a", 0, 0, 0.25], ["Sr", "2b", 0, 0, 0], ["Be", "4f", "1/3", "2/3", 0.1385], ["B", "4f", "1/3", "2/3", 0.6121], ["O", "12i", 0.0214, 0.411, 0.6103], ["F", "2c", "1/3", "2/3", 0.25]], "relaxed_in": "r²SCAN", "starting_structure": "a measured one from the Crystallography Open Database"}, "ground_state": {"method": "r²SCAN", "program": "dft", "energy_above_hull_meV_per_atom": 4, "band_gap_eV": 5.52, "magnetic_order": "none"}, "notes_on_the_results": {"notes": ["With 2% less and more volume (steps of 0.02 in ln V), and the shape and atoms relaxed, the pressure changes by +2.08 and −1.89 GPa, which is a bulk modulus of 99.0 GPa. Each 1% of volume changes a by 0.21% and c by 0.58%.", "The r²SCAN gap changes by +87 meV when squeezed and by −89 meV when stretched, so dE/d ln V is −4.42 eV and dE/dP is 44.6 meV per GPa.", "The least direct gap changes by +80 meV when squeezed and by −85 meV when stretched, so its dE/d ln V is −4.14 eV and its dE/dP is 41.8 meV per GPa."]}, "run_times": {"this_property": ["r²SCAN relaxation in a fixed cell, 5 runs (26 atoms, 192 k-points): from 9 s (1 step) to 17 s (5 steps) on 16 vCPUs (AMD EPYC), summing to 67 s.", "r²SCAN single point with band energies, 3 runs (26 atoms, 50 k-points, bands at 16 k-points): 15 to 17 s each on 4 vCPUs (AMD EPYC), summing to 48 s.", "Together these used 21 vCPU-minutes."]}}